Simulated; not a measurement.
{"film": "borophosphosilicate glass with three B and two P to 14 Si", "guest": "Sb", "method": "Plane-wave PAW DFT in our DFT code, at Γ, in fixed periodic cells with one added atom of the guest. Many starts were proposed by a learned potential, and r²SCAN found every structure here, with a cutoff of 330 eV, coarse grids and a held total spin. Energies are single points at those structures, with a free spin and the program's search for lower electronic states, in r²SCAN, r²SCAN+rVV10 and PBEsol at 570 eV, and in HSE06 and DD-PBE0 at 510 eV. (The cutoffs are smooth, and the program's warnings quote their upper ends, 10% higher.) Another method may prefer another site, spin or path than r²SCAN's. DD-PBE0 is PBE0 with 1/ε∞ of exact exchange, here 0.46. A full shell with a wide gap was tested for a magnetic state only in r²SCAN. There is no spin–orbit coupling, and no thermal or zero-point term. A cell's highest filled and lowest empty Kohn–Sham levels are given where they lie at the guest, shifted for its images, which can put them outside the gap.", "cells": "The film is modelled by 5 periodic cells, with no surface, which were chosen from 12 for a low energy and a wide gap. Each was built from chosen groups, with no dangling bond, by Wooten, Winer and Weaire's bond switching on our own rough springs, at a chosen 2.18 g/cm³, so its chemistry is assumed, and a deposited film has more defects. The learned potential PET-MAD-S 1.6 then relaxed each, with or without a brief anneal, and kept whichever of 40 or more local disturbances lowered it, and r²SCAN+rVV10 relaxed it to zero stress. This record uses 2 of them.", "check_against_measurements": "We found no measured energy of solution or charge level to check these against. Ten ions' bonds in silica, two silicate glasses and As₂Se₃ were a mean of 3.7% from those in X-ray absorption, and mostly too long, which missed our mark of 3%. The measured ions have compensating charges nearby, which these lack, and six are in a glass of another composition.", "known_errors": "Cells scatter by a median 0.14 eV, and in 10 trials another seed's first search moved the stablest energy by a mean of 0.15 eV (each about 6% of a typical one), and at worst by 0.65 eV. In cells four times as large, 9 energies at charge +1 moved by a mean of 0.02 eV (about 1%), 16 at +2 by 0.10 eV (2%), and 10 at higher charges by 0.25 eV (5%), and at worst by 0.53 eV. About a tenth of charged sites have a potential that is centred away from the guest, and can be further off. VASP's r²SCAN, at the same structures, differed from 21 energies of solution by a mean of 0.04 eV (1.5%). A search twice as hard found a site over 0.1 eV lower for 16 of 81 charges, and ended that much higher for 3. Real films have rarer and deeper sites, and other defects, than a few small cells do, and their density may differ.", "film_alone": {"atoms_in_a_cell": {"Si": 28, "B": 6, "P": 4, "O": 75}, "density_g_per_cm3": 2.26, "r²SCAN_permittivity_at_Γ_as_a_median_of_three_cells": {"static": 3.95, "optical": 2.19}, "gap_at_Γ_eV": {"r²SCAN": 5.89, "r²SCAN+rVV10": 5.76, "PBEsol": 5.25, "HSE06": 7.01, "DD-PBE0": 9.91}}, "definitions": "An energy of solution is that of moving one atom from its own crystal (rhombohedral Sb, relaxed in each semilocal method on a dense mesh), or from the vacuum, to the lowest site found in a cell. Any electrons go to or from the middle of that method's gap. A real contact sets another Fermi level, and each eV higher adds the charge × 1 eV, so a negative energy needn't mean that the metal dissolves. A charge is the whole cell's, and needn't be the guest's oxidation state. Its images are corrected by Kumagai and Oba's scheme. Charges from −1 to +3 were tried. A learned potential relaxed over 100 starts in a cell, in its voids and its bonds, and at each charge r²SCAN relaxed the lowest few and some others. The guest replaces no atom, so a slow reaction with the film could end lower. A charge has values only if r²SCAN leaves no loose electron, hole or spin in the film in at least half of the cells, though the film's own bonds may take up or give a pair of electrons. A level under 0 or over the gap lies in a band. Two of the film's atoms count as bonded up to 0.33 Å over their covalent radii's sum, unless both are Si, Ge, B or P and they share two or more N, O or C neighbours. A bond is listed as broken or made only if their distance also changes by over 0.5 Å, and a metal's contacts with metals, Si or Ge aren't listed.", "stablest_charge_at_mid-gap": {"r²SCAN": "+1", "r²SCAN+rVV10": "+1", "PBEsol": "+1", "HSE06": "+1", "DD-PBE0": "+1"}, "its_mean_energy_of_solution_eV": {"from_its_crystal": {"r²SCAN": 2.25, "r²SCAN+rVV10": 2.05, "PBEsol": 2.35}, "from_the_free_atom": {"r²SCAN": -0.29, "r²SCAN+rVV10": -0.74, "PBEsol": -0.75, "HSE06": -0.37, "DD-PBE0": -0.55}}, "references'_moments_μB": {"the_free_atom": 3.0}, "mean_charge_levels_over_the_valence_edge_eV": {"r²SCAN": {"+3/+2": 0.36, "+2/+1": 1.61, "+1/0": 3.03, "0/−1": 3.91}, "r²SCAN+rVV10": {"+3/+2": 0.35, "+2/+1": 1.59, "+1/0": 3.0, "0/−1": 3.89}, "PBEsol": {"+3/+2": 0.35, "+2/+1": 1.41, "+1/0": 2.79, "0/−1": 3.26}, "HSE06": {"+3/+2": 1.22, "+2/+1": 2.51, "+1/0": 4.0, "0/−1": 4.81}, "DD-PBE0": {"+3/+2": 2.85, "+2/+1": 4.33, "+1/0": 5.86, "0/−1": 6.7}}, "methods_agree_on": {"the_stablest_charge": true, "the_sign_from_its_crystal": true, "the_sign_from_the_free_atom": true}, "by_charge": {"−1": {"mean_from_its_crystal_eV": {"r²SCAN": 3.29, "r²SCAN+rVV10": 3.17, "PBEsol": 3.15}, "mean_from_the_free_atom_eV": {"r²SCAN": 0.75, "r²SCAN+rVV10": 0.38, "PBEsol": 0.05, "HSE06": 1.43, "DD-PBE0": 2.1}, "r²SCAN_lowest_sites": {"cell 1": {"from_its_crystal_eV": 3.1, "charge_correction_in_that_eV": 0.24, "film's_bonds_changed": {"broken": {"P–O": 2}, "made": {"B–O": 2}}, "neighbours_Å": "O 1.95, O 2.12", "guest's_Bader_charge_e": 1.47, "cell's_moment_μB": 0, "highest_filled_level": {"over_the_film's_valence_edge_eV": 2.32, "share_on_the_guest": 0.3}, "lowest_empty_level": {"over_the_film's_valence_edge_eV": 5.12, "share_on_the_guest": 0.49}, "atoms_within_3.6_Å_of_the_guest_xyz": "O 1.67 0.42 0.93; O 0.49 -2.06 -0.18; P -0.58 -2.22 1.11; O 2.21 0.15 -2.14; O -2.84 1.14 0.73; O -1.09 -0.49 -3.06; Si 2.64 1.70 1.01; O 0.37 -2.37 2.38; O 0.55 1.58 -2.94"}, "cell 2": {"from_its_crystal_eV": 3.48, "charge_correction_in_that_eV": 0.34, "film's_bonds_changed": {"broken": {"P–O": 2}, "made": {"B–O": 1}}, "neighbours_Å": "O 1.96, O 2.02, P 2.59", "guest's_Bader_charge_e": 1.44, "cell's_moment_μB": 0, "highest_filled_level": {"over_the_film's_valence_edge_eV": 3.31, "share_on_the_guest": 0.28}, "lowest_empty_level": {"over_the_film's_valence_edge_eV": 6.4, "share_on_the_guest": 0.39}, "atoms_within_3.6_Å_of_the_guest_xyz": "O -0.14 -1.91 0.42; O -1.73 0.56 0.88; P -1.49 0.46 -2.07; O 2.64 0.81 -0.99; O -2.59 -0.66 -1.49; Si -1.82 1.80 1.89; O -0.42 2.63 1.80; O 2.97 -0.86 0.98; Si 3.19 0.66 0.53; O 2.44 1.62 1.59; Si -0.83 -3.34 0.22"}}}, "0": {"mean_from_its_crystal_eV": {"r²SCAN": 2.33, "r²SCAN+rVV10": 2.16, "PBEsol": 2.52}, "mean_from_the_free_atom_eV": {"r²SCAN": -0.21, "r²SCAN+rVV10": -0.63, "PBEsol": -0.58, "HSE06": 0.13, "DD-PBE0": 0.35}, "r²SCAN_lowest_sites": {"cell 1": {"from_its_crystal_eV": 2.26, "film's_bonds_changed": {"broken": {"P–O": 1}}, "neighbours_Å": "O 1.96, O 1.99", "guest's_Bader_charge_e": 1.39, "cell's_moment_μB": 1.0, "guest's_Hirshfeld_moment_μB": 0.77, "highest_filled_level": {"over_the_film's_valence_edge_eV": 2.38, "share_on_the_guest": 0.69}, "lowest_empty_level": {"over_the_film's_valence_edge_eV": 4.22, "share_on_the_guest": 0.68}, "atoms_within_3.6_Å_of_the_guest_xyz": "O 1.51 -0.48 1.16; O 1.11 1.13 -1.20; P 1.47 2.69 -1.20; O 0.70 3.24 0.18; Si 2.20 0.03 2.51; O -1.04 -0.37 3.27; O -0.47 -0.71 -3.43; O -2.43 -1.68 -1.98"}, "cell 2": {"from_its_crystal_eV": 2.39, "film's_bonds_changed": {"broken": {"P–O": 1}}, "neighbours_Å": "O 1.96, O 2.00", "guest's_Bader_charge_e": 1.41, "cell's_moment_μB": 1.0, "guest's_Hirshfeld_moment_μB": 0.76, "highest_filled_level": {"over_the_film's_valence_edge_eV": 2.97, "share_on_the_guest": 0.66}, "lowest_empty_level": {"over_the_film's_valence_edge_eV": 4.71, "share_on_the_guest": 0.66}, "atoms_within_3.6_Å_of_the_guest_xyz": "O 0.90 0.14 -1.73; O -1.34 1.37 -0.58; O -1.43 -1.69 -1.89; O -1.63 0.29 2.82; P -1.22 2.71 -1.43; O 0.40 2.84 -1.71; O -0.22 -1.91 2.78; Si 1.58 -0.64 -2.92; O -3.17 -1.45 0.90"}}}, "+1": {"mean_from_its_crystal_eV": {"r²SCAN": 2.25, "r²SCAN+rVV10": 2.05, "PBEsol": 2.35}, "mean_from_the_free_atom_eV": {"r²SCAN": -0.29, "r²SCAN+rVV10": -0.74, "PBEsol": -0.75, "HSE06": -0.37, "DD-PBE0": -0.55}, "r²SCAN_lowest_sites": {"cell 1": {"from_its_crystal_eV": 2.49, "charge_correction_in_that_eV": 0.36, "film's_bonds_changed": {"broken": {"Si–O": 1}, "made": {"Si–O": 1}}, "neighbours_Å": "O 2.28, O 2.34", "guest's_Bader_charge_e": 0.82, "cell's_moment_μB": 2.0, "guest's_Hirshfeld_moment_μB": 1.59, "highest_filled_level": {"over_the_film's_valence_edge_eV": 1.52, "share_on_the_guest": 0.72}, "lowest_empty_level": {"over_the_film's_valence_edge_eV": 3.45, "share_on_the_guest": 0.68}, "atoms_within_3.6_Å_of_the_guest_xyz": "O 1.30 1.78 -0.57; O -0.74 -2.20 0.29; O 1.96 1.79 1.84; O -2.30 -1.28 -1.89; O -0.37 -0.09 -3.23; P 1.87 2.61 0.53; P 0.23 -3.27 -0.08; O 1.65 -2.91 0.40; O -3.33 -0.56 0.53"}, "cell 2": {"from_its_crystal_eV": 2.0, "charge_correction_in_that_eV": 0.44, "film's_bonds_changed": {"broken": {"P–O": 1}}, "neighbours_Å": "O 1.94, O 1.95, O 2.08", "guest's_Bader_charge_e": 2.08, "cell's_moment_μB": 0, "highest_filled_level": {"over_the_film's_valence_edge_eV": 0.21, "share_on_the_guest": 0.04}, "lowest_empty_level": {"over_the_film's_valence_edge_eV": 3.88, "share_on_the_guest": 0.56}, "atoms_within_3.6_Å_of_the_guest_xyz": "O 1.37 0.46 -1.29; O -0.98 1.64 -0.37; O -0.90 -1.17 -1.46; O -2.69 -1.02 1.21; P -0.26 -2.06 -2.53; Si 2.07 -0.22 -2.55; P -0.79 3.08 -1.12; O 1.21 -1.67 -2.77; O -1.15 0.70 3.22; O 0.19 -1.54 3.17; O 0.83 3.15 -1.38"}}}, "+2": {"mean_from_its_crystal_eV": {"r²SCAN": 3.58, "r²SCAN+rVV10": 3.34, "PBEsol": 3.57}, "mean_from_the_free_atom_eV": {"r²SCAN": 1.04, "r²SCAN+rVV10": 0.55, "PBEsol": 0.47, "HSE06": 0.62, "DD-PBE0": 0.07}, "r²SCAN_lowest_sites": {"cell 1": {"from_its_crystal_eV": 3.52, "charge_correction_in_that_eV": 1.49, "film's_bonds_changed": {"broken": {"Si–O": 1}, "made": {"Si–O": 1}}, "neighbours_Å": "O 2.07, O 2.10", "guest's_Bader_charge_e": 1.52, "cell's_moment_μB": 1.0, "guest's_Hirshfeld_moment_μB": 0.77, "highest_filled_level": {"over_the_film's_valence_edge_eV": 0.03, "share_on_the_guest": 0.68}, "lowest_empty_level": {"over_the_film's_valence_edge_eV": 1.89, "share_on_the_guest": 0.67}, "atoms_within_3.6_Å_of_the_guest_xyz": "O 0.70 -1.91 -0.37; O 1.77 1.08 -0.31; O -1.80 -1.81 -1.64; O 0.07 -0.56 -3.02; O -2.80 -1.08 0.69; O -0.57 3.08 -0.15; O -2.51 1.62 -1.15; P 2.36 2.04 0.71; O 2.44 1.31 2.06; P 0.93 -3.38 -0.07"}, "cell 2": {"from_its_crystal_eV": 3.65, "charge_correction_in_that_eV": 1.62, "film's_bonds_changed": "none", "neighbours_Å": "O 2.07, O 2.09", "guest's_Bader_charge_e": 1.5, "cell's_moment_μB": 1.0, "guest's_Hirshfeld_moment_μB": 0.75, "highest_filled_level": {"over_the_film's_valence_edge_eV": -0.16, "share_on_the_guest": 0.67}, "lowest_empty_level": {"over_the_film's_valence_edge_eV": 1.69, "share_on_the_guest": 0.67}, "atoms_within_3.6_Å_of_the_guest_xyz": "O 0.02 1.91 -0.81; O -0.48 -0.90 -1.82; O -2.24 -1.44 0.97; O 1.67 0.94 -2.27; P 0.80 2.20 -2.08; O -0.59 0.38 3.07; O 1.03 -1.57 2.54; P 0.15 -1.89 -2.79; Si -3.33 -0.20 0.99; O -3.51 0.31 -0.52; O -2.82 1.00 1.93"}}}, "+3": {"mean_from_its_crystal_eV": {"r²SCAN": 6.17, "r²SCAN+rVV10": 5.87, "PBEsol": 5.85}, "mean_from_the_free_atom_eV": {"r²SCAN": 3.63, "r²SCAN+rVV10": 3.08, "PBEsol": 2.75, "HSE06": 2.91, "DD-PBE0": 2.18}, "r²SCAN_lowest_sites": {"cell 1": {"from_its_crystal_eV": 6.33, "charge_correction_in_that_eV": 3.42, "film's_bonds_changed": {"broken": {"Si–O": 1}, "made": {"Si–O": 1}}, "neighbours_Å": "O 2.00, O 2.08, O 2.19, O 2.62", "guest's_Bader_charge_e": 2.17, "cell's_moment_μB": 0, "lowest_empty_level": {"over_the_film's_valence_edge_eV": 0.68, "share_on_the_guest": 0.58}, "atoms_within_3.6_Å_of_the_guest_xyz": "O 0.72 -1.84 0.34; O 1.76 1.10 0.18; O 0.09 -0.49 -2.13; O -1.78 -1.67 -0.94; O -2.44 1.67 -0.53; Si -1.08 -1.73 -2.42; O -2.75 -0.99 1.37; O -0.57 3.17 0.49; P 2.33 1.99 1.31; P 0.97 -3.34 0.59; Si -3.22 -1.51 -0.11; Si 1.10 0.17 -3.39"}, "cell 2": {"from_its_crystal_eV": 6.02, "charge_correction_in_that_eV": 3.4, "film's_bonds_changed": {"broken": {"Si–O": 1}, "made": {"Si–O": 1}}, "neighbours_Å": "O 1.92, O 2.04, O 2.09", "guest's_Bader_charge_e": 2.11, "cell's_moment_μB": 0, "lowest_empty_level": {"over_the_film's_valence_edge_eV": 1.91, "share_on_the_guest": 0.57}, "atoms_within_3.6_Å_of_the_guest_xyz": "O -1.73 0.55 0.64; O 0.02 1.77 -1.02; O -0.38 -0.99 -1.80; O -2.08 -1.86 0.26; Si -2.97 -0.49 0.41; P 0.75 2.09 -2.32; O 1.59 0.85 -2.66; O 0.80 -1.86 2.53; O -0.26 0.42 3.25; P 0.02 -1.95 -2.90; O -0.80 2.72 2.16"}}}}, "run_times": ["the guest's starting places, by geometry alone, 2 runs: 9 to 10 s each on 4 vCPUs (AMD EPYC 9755).", "relaxations with a learned potential, and not DFT, 20 runs (114 atoms): 5 to 23 s each on one shared H100.", "relaxations at each charge, in r²SCAN at the searches' cutoff, in our DFT code, 2 runs (114 atoms): 243 to 310 s each on one H100.", "single points in r²SCAN, then r²SCAN+rVV10, then PBEsol, with the search for lower states, in our DFT code, 12 runs (113 to 114 atoms): 68 to 428 s each on 8 vCPUs (AMD EPYC, AMD EPYC 9755, Intel Xeon).", "single points in HSE06, then DD-PBE0, with the search for lower states, in our DFT code, 2 runs (113 atoms): 15 to 17 s each on one H200.", "relaxations at each charge, in r²SCAN at the searches' cutoff, in our DFT code, 2 runs (114 atoms): 1,252 to 1,344 s each on 4 vCPUs (AMD EPYC 9755).", "relaxations of the film with the guest taken out, in r²SCAN at the searches' cutoff, in our DFT code, 2 runs (113 atoms): 750 to 1,083 s each on 4 vCPUs (AMD EPYC 9755).", "single points in r²SCAN, with the search for lower states, in our DFT code, 2 runs (113 atoms): 105 to 243 s each on 8 vCPUs (AMD EPYC 9755).", "single points in HSE06, then DD-PBE0, with the search for lower states, in our DFT code, 10 runs (114 atoms): 15 to 77 s each on one H100.", "the free atom in r²SCAN, in our DFT code (1 atoms): 38 s on 8 vCPUs (AMD EPYC).", "the free atom in r²SCAN+rVV10, in our DFT code (1 atoms): 64 s on 8 vCPUs (AMD EPYC).", "the free atom in PBEsol, in our DFT code (1 atoms): 25 s on 8 vCPUs (AMD EPYC).", "the free atom in HSE06, in our DFT code (1 atoms): 30 s on 8 vCPUs (AMD EPYC).", "the free atom in DD-PBE0, in our DFT code (1 atoms): 43 s on 8 vCPUs (Intel Xeon).", "the guest's own crystal, relaxed in r²SCAN, in our DFT code (2 atoms): 23 s on 8 vCPUs (AMD EPYC).", "the guest's own crystal, relaxed in r²SCAN+rVV10, in our DFT code (2 atoms): 21 s on 8 vCPUs (AMD EPYC).", "the guest's own crystal, relaxed in PBEsol, in our DFT code (2 atoms): 15 s on 8 vCPUs (AMD EPYC)."]}